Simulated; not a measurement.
{"formula": "Ti2GeSi3", "space_group": "Pmmn", "property": "orbital make-up of the electronic states", "method": {"name": "r²SCAN, with Löwdin's projections of the states", "program": "our DFT code", "known_error": "In our tests on 61 crystals, our DFT code and VASP agreed within 0.05 eV on a centre and 1 point on a share nine times in ten, but another choice of orbitals often changes a share by 10 to 60% of itself, and typically moves a centre by 0.1 eV, or by 0.3 for an early metal's d and 0.7 for a metal's p."}, "notes": ["Our DFT code projects the states on free atoms' orbitals, made orthogonal by Löwdin's method, and our own script averages over energy, so counts and shares are approximate.", "A shell's centre is the mean energy of the middle 80% of its filled states, over all its element's atoms, and its marks are the means around their 10% and 90% points. Its count includes its share of the bonds, so a formally empty shell has one too.", "Energies are from the Fermi level, and states are counted down to −17 eV. A shell may have gaps between its marks, so its centre is a mean and needn't be a level. Weight in a distant band can pull a mark far out, and the centre too.", "Densities of states are of both spins, and are converged to about 5%, except beside narrow peaks and in dips. Those at the Fermi level are averaged over about 0.1 eV, so beside a steep edge they take in its tail.", "The rest of the states lies in shells that aren't named, such as most elements' outer s, or in no orbital, as between the atoms. Most metals' empty p shells aren't projected on, so their neighbours' counts and shares take in part of that weight."], "structure": {"origin_choice": 2, "cell": {"a": 3.553, "b": 3.582, "c": 13.816}, "sites": [["Ti", "2a", 0.25, 0.25, 0.1443], ["Ti", "2b", 0.25, 0.75, 0.3567], ["Ge", "2a", 0.25, 0.25, 0.8074], ["Si", "2a", 0.25, 0.25, 0.4999], ["Si", "2b", 0.25, 0.75, 0], ["Si", "2b", 0.25, 0.75, 0.6856]], "relaxed_in": "r²SCAN", "starting_structure": "an ordered model of a disordered alloy, made by putting other elements into a structure from the Materials Project or the Crystallography Open Database and relaxing it with the learned potential PET-OMat"}, "values": {"filled_shells": {"Ti 3d": {"electrons_per_atom": 3.2, "centre_eV": -2.47, "lower_mark_eV": -6.5, "upper_mark_eV": -0.7}, "Ge 4s": {"electrons_per_atom": 1.4, "centre_eV": -9.55, "lower_mark_eV": -12.3, "upper_mark_eV": -4.2}, "Ge 4p": {"electrons_per_atom": 2.9, "centre_eV": -4.36, "lower_mark_eV": -9.0, "upper_mark_eV": -1.9}, "Si 3p": {"electrons_per_atom": 2.8, "centre_eV": -4.5, "lower_mark_eV": -9.8, "upper_mark_eV": -1.6}}, "states_at_the_fermi_level_per_eV_per_atom": 0.22, "mean_states_per_eV_per_atom_in_ranges_from_the_fermi_level": {"−1.5 to 0 eV": 0.31, "−0.3 to 0 eV": 0.23, "0 to 0.3 eV": 0.27, "0 to 1.5 eV": 0.5}, "shares_at_the_fermi_level_percent": {"Ti 3d": 75, "Si 3p": 15, "Ge 4p": 4, "the rest": 6}, "states_at_the_fermi_level_per_eV_per_atom_of_its_element": {"Ti 3d": 0.48, "Ge 4s": 0.003, "Ge 4p": 0.055, "Si 3p": 0.064}}, "ground_state": {"method": "r²SCAN", "program": "our DFT code", "energy_above_hull_meV_per_atom": 38, "magnetic_order": "none"}, "notes_on_the_results": {"notes": ["Within 1.5 eV of the Fermi level the density of states, per eV and atom and averaged over about 0.1 eV, is highest (0.88) at the upper end of that range. Within 1.5 eV of the Fermi level it is lowest (0.20) at −0.45 eV."]}, "run_times": {"this_property": ["Our DFT code, r²SCAN single point with density of states (12 atoms, 300 k-points, 1,710-point k-mesh for the density of states): 20 s on 16 vCPUs (AMD EPYC)."]}}